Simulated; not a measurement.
{"formula": "Na3Ce2PuS6", "space_group": "C2/m", "property": "altermagnetism and spin splitting", "method": {"name": "r²SCAN", "program": "dft", "known_error": "Its classing of a given order agreed with a second analysis for all 137 antiferromagnets in our tests, so it is as sure as the calculated order and structure."}, "notes": ["These values belong to the calculated collinear order, which may well not be the real one, and another order would have others.", "The values leave out spin–orbit coupling.", "The remaining notes are on the crystal's structure and ground state.", "r²SCAN leaves the 4f electron of trivalent Ce at the Fermi level, which can make an insulator a metal. A partly filled 4f shell has several states in r²SCAN, and a calculation can end in one that is up to 0.1 eV per atom above the lowest.", "A partly filled 5f shell has several states in r²SCAN, and a calculation can end in one that is up to 0.1 eV per atom above the lowest, with another gap and another ranking of the magnetic orders.", "The moments on plutonium are the spins alone, without the orbital moment, which opposes the spin and is usually as large or larger. The real moments on plutonium, and their order, may be quite different, or they may vanish. With five 5f electrons plutonium's real moment is about 1 μB at most, and with six it is zero, so a larger spin here doesn't mean a larger real moment.", "r²SCAN puts the filled 5f levels of plutonium too high and the empty ones too low, so the real gap may be much wider than r²SCAN's.", "r²SCAN can choose the wrong magnetic order, or give one to a crystal that really has none."], "values": {"is_altermagnet": false, "largest_spin_moment_within_a_sphere_μB": 4.74}, "structure": {"cell": {"a": 7.188, "b": 12.417, "c": 7.023, "beta": 109.87}, "sites": [["Na", "2a", 0, 0, 0], ["Na", "4g", 0, 0.3336, 0], ["Ce", "4h", 0, 0.1666, 0.5], ["Pu", "2d", 0, 0.5, 0.5], ["S", "4i", 0.2484, 0, 0.7333], ["S", "8j", 0.2424, 0.3357, 0.7338]], "relaxed_in": "r²SCAN", "starting_structure": "a calculated one from the Alexandria database"}, "ground_state": {"method": "r²SCAN", "program": "dft", "energy_above_hull_meV_per_atom": 0, "magnetic_order": "antiferromagnetic"}, "notes_on_the_results": {"notes": ["In the calculated order, Pu spins are parallel out to 7.02 Å, and opposed in 2/3 of the Pu–Pu pairs at 7.18 Å and in none at 8.17 Å. In the calculated order, Ce spins are opposed in 2/3 of the Ce–Ce pairs at 4.14 Å. The real crystal's pattern can be another.", "It isn't an altermagnet, since a translation takes one spin's atoms to the other's, which makes the two spins' bands the same at every k-point. None of the orders that were searched is one."]}}